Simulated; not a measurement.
{"formula": "AgTiO(PO4)", "space_group": "Pna2_1", "property": "spin–orbit splittings at the band edges", "method": {"name": "r²SCAN with spin–orbit coupling", "program": "dft", "known_error": "In our tests on 11 semiconductors with no atom heavier than tellurium, r²SCAN's split-off energies were typically 5% under the measured ones (in Carrier and Wei, arXiv:cond-mat/0403409), while its gaps are usually too narrow, and its spin splittings have had only one test against measurement (Sakano et al., arXiv:1205.3005)."}, "notes": ["The bands, and so the gap, were made self-consistent with spin–orbit coupling, with no atom moved.", "Coordinates of k are in the reciprocal axes of the conventional cell.", "The remaining notes are on the crystal's structure and ground state.", "r²SCAN puts Cu's and Ag's filled d levels too high, so such a compound's gap is typically 0.8 to 1.5 eV too narrow, and can close."], "values": {"r²SCAN_gap_without_the_coupling_eV": 2.79, "r²SCAN_gap_with_the_coupling_eV": 2.74, "valence_top_at": "near k = (0, 0.42, 0)", "conduction_bottom_at": "Γ", "valence_spin_splitting_meV": 26, "valence_spin_splitting_coefficient_α_eV_Å": 0.2, "conduction_spin_splitting_meV": 0, "conduction_spin_splitting_coefficient_α_eV_Å": "under 0.05"}, "structure": {"cell": {"a": 12.517, "b": 6.296, "c": 10.52}, "sites": [["Ag", "4a", 0.1117, 0.2478, 0], ["Ag", "4a", 0.1575, 0.8189, 0.3162], ["Ti", "4a", 0.1297, 0.5376, 0.6023], ["Ti", "4a", 0.2184, 0.7955, 0.8734], ["P", "4a", 0.026, 0.3469, 0.3313], ["P", "4a", 0.1834, 0.0436, 0.6046], ["O", "4a", 0.0106, 0.4181, 0.1923], ["O", "4a", 0.0332, 0.5414, 0.4202], ["O", "4a", 0.0659, 0.802, 0.8738], ["O", "4a", 0.1078, 0.2337, 0.6077], ["O", "4a", 0.1215, 0.8469, 0.5615], ["O", "4a", 0.1291, 0.2154, 0.3395], ["O", "4a", 0.2021, 0.5621, 0.7432], ["O", "4a", 0.2233, 0.5802, 0.0106], ["O", "4a", 0.2322, 0.0122, 0.7375], ["O", "4a", 0.2487, 0.0056, 0.9886]], "relaxed_in": "r²SCAN", "starting_structure": "a calculated one from the Materials Project"}, "ground_state": {"method": "r²SCAN", "program": "dft", "energy_above_hull_meV_per_atom": 17, "magnetic_order": "none"}, "notes_on_the_results": {"notes": ["Without the coupling, neither edge is a threefold level that lies clear of the other bands, so no split-off energy is given.", "Spins at the valence edge: the band's two branches lie 26 meV apart. The edge lies 0.083 Å⁻¹ from the zone-boundary point k = (0, 0.5, 0), where time reversal makes them meet, and 7.3 meV higher than the band there. Near that point they part by 2αk, with a linear coefficient α of 0.20 eV Å along [0 1 0] and next to nothing across it. The spins keep mostly to one axis, along [1 0 0]. Their component along it makes up 100% of their squared length, with each direction of k weighted by its splitting squared. Rashba's pattern makes up 50% of the spins' squared length, with the same weights.", "Spins at the conduction edge: the band's two branches lie within 1 meV of each other. Near Γ they have no splitting that is linear in k, or one with a coefficient under 0.05 eV Å. The fit gives about 0.009, which is too small to be resolved here."]}, "run_times": {"this_property": ["r²SCAN+SOC single point with band energies (64 atoms, 12 k-points, with a search for the band edges over many further k-points): 21 min on 16 vCPUs (Intel Xeon)."]}}